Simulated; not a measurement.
{"series": "Ions by the loss of F from SiF₃₋ₙ(NMe2)ₙ, in the gas", "what_changes": "the number of F ligands that NMe2 replaces, n", "about": "These values are gathered from the members' own records, and the series may have further members that aren't given here. A pair of members is compared in the methods that have both. The methods disagree on it if two put it in opposite orders, each by more than any stated margin, and it's otherwise too close to tell if one is within that margin. Signs are counted likewise. A percentage is null where the mean size is within the margin. Agreement between methods doesn't show that they're right.", "quantities": [{"quantity": "the threshold at 0 K of dissociative attachment, with the electron on what is lost, in eV", "methods_and_checks": ["A threshold is the least energy that an electron has to bring for the parts at rest, with no barrier or resonance calculated, and a negative one means that the step gives out energy. Single points in PySCF, in a triple-zeta basis with diffuse functions (quadruple zeta for CCSD(T)), on ωB97X-D3(BJ) structures, with a shared spin–orbit shift and, unless the value is vertical, zero-point energy. A member may never have been made. Each ion has the lowest form that any start reached. Other isomers weren't searched for, and may lie lower. Thresholds of attachment aren't checked against measurements."], "members": [{"member": "e⁻ + SiF3 → SiF2 + F⁻", "ωB97M-V": 0.94, "PBE0-D3(BJ)": 1.29, "r²SCAN-D4": 1.5, "B2GP-PLYP-D3(BJ)": 1.16, "CCSD(T)": 1.16}, {"member": "e⁻ + SiF2(NMe2) → SiF(NMe2) + F⁻", "ωB97M-V": 0.98, "PBE0-D3(BJ)": 1.26, "r²SCAN-D4": 1.43, "B2GP-PLYP-D3(BJ)": 1.12, "CCSD(T)": 1.11}, {"member": "e⁻ + SiF(NMe2)2 → Si(NMe2)2 + F⁻", "ωB97M-V": 1.2, "PBE0-D3(BJ)": 1.45, "r²SCAN-D4": 1.6, "B2GP-PLYP-D3(BJ)": 1.31, "CCSD(T)": 1.29}], "agreement": {"margin": 0.05, "all methods": {"on_each_member's_sign": {"agree": 3, "disagree": 0}, "on_each_pair's_order": {"agree": 2, "disagree": 0, "too_close_to_tell": 1}}, "PBE0-D3(BJ) against ωB97M-V": {"on_each_member's_sign": {"agree": 3, "disagree": 0}, "on_each_pair's_order": {"agree": 2, "disagree": 0, "too_close_to_tell": 1}, "mean_difference": 0.293, "mean_absolute_difference_as_percent_of_the_mean_size": 28.2, "mean_absolute_difference_in_changes_between_members_as_percent_of_their_mean_size": 38.5}, "r²SCAN-D4 against ωB97M-V": {"on_each_member's_sign": {"agree": 3, "disagree": 0}, "on_each_pair's_order": {"agree": 2, "disagree": 0, "too_close_to_tell": 1}, "mean_difference": 0.47, "mean_absolute_difference_as_percent_of_the_mean_size": 45.2, "mean_absolute_difference_in_changes_between_members_as_percent_of_their_mean_size": 61.5}, "B2GP-PLYP-D3(BJ) against ωB97M-V": {"on_each_member's_sign": {"agree": 3, "disagree": 0}, "on_each_pair's_order": {"agree": 2, "disagree": 0, "too_close_to_tell": 1}, "mean_difference": 0.157, "mean_absolute_difference_as_percent_of_the_mean_size": 15.1, "mean_absolute_difference_in_changes_between_members_as_percent_of_their_mean_size": 42.3}, "CCSD(T) against ωB97M-V": {"on_each_member's_sign": {"agree": 3, "disagree": 0}, "on_each_pair's_order": {"agree": 2, "disagree": 0, "too_close_to_tell": 1}, "mean_difference": 0.147, "mean_absolute_difference_as_percent_of_the_mean_size": 14.1, "mean_absolute_difference_in_changes_between_members_as_percent_of_their_mean_size": 50.0}}}, {"quantity": "the threshold at 0 K of dissociative ionisation, in eV", "methods_and_checks": ["A threshold is the least energy that an electron has to bring for the parts at rest, with no barrier or resonance calculated, and a negative one means that the step gives out energy. Single points in PySCF, in a triple-zeta basis with diffuse functions (quadruple zeta for CCSD(T)), on ωB97X-D3(BJ) structures, with a shared spin–orbit shift and, unless the value is vertical, zero-point energy. A member may never have been made. Each ion has the lowest form that any start reached. Other isomers weren't searched for, and may lie lower. The check that follows covers only the members that are marked as within it. On 16 measured thresholds of dissociative ionisation (of halomethanes, three hydrides and three carbonyls), ωB97M-V is off by a mean of 0.25 eV (2.1%), which passes the limit of 3% that was set beforehand, as do its trends."], "members": [{"member": "e⁻ + SiF3 → SiF2⁺ + F + 2 e⁻", "ωB97M-V": 15.06, "PBE0-D3(BJ)": 15.12, "r²SCAN-D4": 15.23, "B2GP-PLYP-D3(BJ)": 15.15, "CCSD(T)": 15.27}, {"member": "e⁻ + SiF2(NMe2) → SiF(NMe2)⁺ + F + 2 e⁻", "ωB97M-V": 13.27, "PBE0-D3(BJ)": 13.23, "r²SCAN-D4": 13.33, "B2GP-PLYP-D3(BJ)": 13.25, "CCSD(T)": 13.36}, {"member": "e⁻ + SiF(NMe2)2 → Si(NMe2)2⁺ + F + 2 e⁻", "ωB97M-V": 12.09, "PBE0-D3(BJ)": 12.01, "r²SCAN-D4": 12.12, "B2GP-PLYP-D3(BJ)": 12.04, "CCSD(T)": 12.17}], "agreement": {"margin": 0.05, "all methods": {"on_each_member's_sign": {"agree": 3, "disagree": 0}, "on_each_pair's_order": {"agree": 3, "disagree": 0}}, "PBE0-D3(BJ) against ωB97M-V": {"on_each_member's_sign": {"agree": 3, "disagree": 0}, "on_each_pair's_order": {"agree": 3, "disagree": 0}, "mean_difference": -0.02, "mean_absolute_difference_as_percent_of_the_mean_size": 0.4, "mean_absolute_difference_in_changes_between_members_as_percent_of_their_mean_size": 4.7}, "r²SCAN-D4 against ωB97M-V": {"on_each_member's_sign": {"agree": 3, "disagree": 0}, "on_each_pair's_order": {"agree": 3, "disagree": 0}, "mean_difference": 0.0867, "mean_absolute_difference_as_percent_of_the_mean_size": 0.6, "mean_absolute_difference_in_changes_between_members_as_percent_of_their_mean_size": 4.7}, "B2GP-PLYP-D3(BJ) against ωB97M-V": {"on_each_member's_sign": {"agree": 3, "disagree": 0}, "on_each_pair's_order": {"agree": 3, "disagree": 0}, "mean_difference": 0.00667, "mean_absolute_difference_as_percent_of_the_mean_size": 0.4, "mean_absolute_difference_in_changes_between_members_as_percent_of_their_mean_size": 4.7}, "CCSD(T) against ωB97M-V": {"on_each_member's_sign": {"agree": 3, "disagree": 0}, "on_each_pair's_order": {"agree": 3, "disagree": 0}, "mean_difference": 0.127, "mean_absolute_difference_as_percent_of_the_mean_size": 0.9, "mean_absolute_difference_in_changes_between_members_as_percent_of_their_mean_size": 4.4}}}]}